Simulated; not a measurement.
{"series": "Monolayers of α-In₂Se₃'s type, with Se–In–X–In–Se from the bottom", "what_changes": "the element X", "about": "These values are gathered from the members' own records, and the series may have further members that aren't given here. A pair of members is compared in the methods that have both. The methods disagree on it if two put it in opposite orders, each by more than any stated margin, and it's otherwise too close to tell if one is within that margin. Signs are counted likewise. A percentage is null where the mean size is within the margin. Agreement between methods doesn't show that they're right.", "quantities": [{"quantity": "the size of the polarisation, in pC/m", "methods_and_checks": ["Plane-wave PAW DFT in VASP, for free-standing layers with static nuclei, each in its method's own structure. Any values in HSE06 or the RPA are instead single points on the r²SCAN+rVV10 structures. Each layer's type of structure is assumed, and it may never have been made in that form. The cell is hexagonal, with 5 atoms. In the polar form the planes are stacked as AbBcA from the bottom, so that the lower metal is fourfold and the upper one sixfold, and reversal swaps those. The polar shift is the middle anion's height over the metals' mean. A metal counts as sixfold if its second distance to that anion is under 1.38 times its first, unless both metals' are over 1.3 times and they have slid over 0.3 of the lattice constant from the stacking AbCaB. The barrier is the top of the path over the polar form, with that form's lattice held. Polarisations, energies and gaps weren't checked against measurements. r²SCAN+rVV10's polar displacements are 21% off those measured in bulk crystals."], "members": [{"member": "In₂SSe₂ (Se–In–S–In–Se from the bottom)", "note": "In LDA its energies are single points with 18×18 k-points, which is finer than in most cases.", "r²SCAN+rVV10": 13.33, "r²SCAN": 13.1, "PBEsol": 12.2, "LDA": 12.53, "HSE06": 13.69}, {"member": "In₂Se₂Te (Se–In–Te–In–Se from the bottom)", "note": "In r²SCAN+rVV10, r²SCAN, PBEsol and LDA another form lies lower. In r²SCAN+rVV10, r²SCAN, PBEsol and LDA its path has a deeper well, and so a climb that is greater than the barrier. In r²SCAN+rVV10, r²SCAN, PBEsol and LDA its energies are single points with 18×18 k-points, which is finer than in most cases. In PBEsol, PBEsol with spin–orbit coupling and LDA a gap is under 0.15 eV, or closed. So small a gap is rough, since the k-mesh and the smearing can move it by a few hundredths of an eV or more. Its HSE06 values are at 500 eV and 9×9 k-points, which is finer than in most cases. Its own record lists a doubt.", "r²SCAN+rVV10": 10.2, "r²SCAN": 10.11, "PBEsol": 9.08, "LDA": 9.19, "HSE06": 10.49}, {"member": "In₂Se₃", "note": "In r²SCAN+rVV10, PBEsol and LDA another form lies lower. In LDA its path has a deeper well, and so a climb that is greater than the barrier. In PBEsol and LDA its energies are single points with 18×18 k-points, which is finer than in most cases.", "r²SCAN+rVV10": 12.06, "r²SCAN": 11.89, "PBEsol": 10.91, "LDA": 11.19, "HSE06": 12.36}], "agreement": {"margin": 0.1, "all methods": {"on_each_member's_sign": {"agree": 3, "disagree": 0}, "on_each_pair's_order": {"agree": 3, "disagree": 0}}, "r²SCAN against r²SCAN+rVV10": {"on_each_member's_sign": {"agree": 3, "disagree": 0}, "on_each_pair's_order": {"agree": 3, "disagree": 0}, "mean_difference": -0.163, "mean_absolute_difference_as_percent_of_the_mean_size": 1.4, "mean_absolute_difference_in_changes_between_members_as_percent_of_their_mean_size": 4.5}, "PBEsol against r²SCAN+rVV10": {"on_each_member's_sign": {"agree": 3, "disagree": 0}, "on_each_pair's_order": {"agree": 3, "disagree": 0}, "mean_difference": -1.13, "mean_absolute_difference_as_percent_of_the_mean_size": 9.6, "mean_absolute_difference_in_changes_between_members_as_percent_of_their_mean_size": 1.0}, "LDA against r²SCAN+rVV10": {"on_each_member's_sign": {"agree": 3, "disagree": 0}, "on_each_pair's_order": {"agree": 3, "disagree": 0}, "mean_difference": -0.893, "mean_absolute_difference_as_percent_of_the_mean_size": 7.5, "mean_absolute_difference_in_changes_between_members_as_percent_of_their_mean_size": 6.7}, "HSE06 against r²SCAN+rVV10": {"on_each_member's_sign": {"agree": 3, "disagree": 0}, "on_each_pair's_order": {"agree": 3, "disagree": 0}, "mean_difference": 0.317, "mean_absolute_difference_as_percent_of_the_mean_size": 2.7, "mean_absolute_difference_in_changes_between_members_as_percent_of_their_mean_size": 2.2}}}, {"quantity": "the barrier to uniform reversal with the lattice held, in meV per cell", "methods_and_checks": ["Plane-wave PAW DFT in VASP, for free-standing layers with static nuclei, each in its method's own structure. Any values in HSE06 or the RPA are instead single points on the r²SCAN+rVV10 structures. Each layer's type of structure is assumed, and it may never have been made in that form. The cell is hexagonal, with 5 atoms. In the polar form the planes are stacked as AbBcA from the bottom, so that the lower metal is fourfold and the upper one sixfold, and reversal swaps those. The polar shift is the middle anion's height over the metals' mean. A metal counts as sixfold if its second distance to that anion is under 1.38 times its first, unless both metals' are over 1.3 times and they have slid over 0.3 of the lattice constant from the stacking AbCaB. The barrier is the top of the path over the polar form, with that form's lattice held. Polarisations, energies and gaps weren't checked against measurements. r²SCAN+rVV10's polar displacements are 21% off those measured in bulk crystals."], "members": [{"member": "In₂SSe₂ (Se–In–S–In–Se from the bottom)", "note": "In LDA its energies are single points with 18×18 k-points, which is finer than in most cases.", "r²SCAN+rVV10": 57.05, "r²SCAN": 96.8, "PBEsol": 60.3, "LDA": 54.27, "HSE06": 119.51}, {"member": "In₂Se₂Te (Se–In–Te–In–Se from the bottom)", "note": "In r²SCAN+rVV10, r²SCAN, PBEsol and LDA another form lies lower. In r²SCAN+rVV10, r²SCAN, PBEsol and LDA its path has a deeper well, and so a climb that is greater than the barrier. In r²SCAN+rVV10, r²SCAN, PBEsol and LDA its energies are single points with 18×18 k-points, which is finer than in most cases. In PBEsol, PBEsol with spin–orbit coupling and LDA a gap is under 0.15 eV, or closed. So small a gap is rough, since the k-mesh and the smearing can move it by a few hundredths of an eV or more. Its HSE06 values are at 500 eV and 9×9 k-points, which is finer than in most cases. Its own record lists a doubt.", "r²SCAN+rVV10": 10.71, "r²SCAN": 22.32, "PBEsol": 10.62, "LDA": 10.13, "HSE06": 24.52}, {"member": "In₂Se₃", "note": "In r²SCAN+rVV10, PBEsol and LDA another form lies lower. In LDA its path has a deeper well, and so a climb that is greater than the barrier. In PBEsol and LDA its energies are single points with 18×18 k-points, which is finer than in most cases.", "r²SCAN+rVV10": 36.13, "r²SCAN": 56.67, "PBEsol": 40.76, "LDA": 37.96, "HSE06": 75.16, "RPA@PBEsol": 35.7}], "agreement": {"margin": 0.5, "all methods": {"on_each_member's_sign": {"agree": 3, "disagree": 0}, "on_each_pair's_order": {"agree": 3, "disagree": 0}}, "r²SCAN against r²SCAN+rVV10": {"on_each_member's_sign": {"agree": 3, "disagree": 0}, "on_each_pair's_order": {"agree": 3, "disagree": 0}, "mean_difference": 24.0, "mean_absolute_difference_as_percent_of_the_mean_size": 69.2, "mean_absolute_difference_in_changes_between_members_as_percent_of_their_mean_size": 60.7}, "PBEsol against r²SCAN+rVV10": {"on_each_member's_sign": {"agree": 3, "disagree": 0}, "on_each_pair's_order": {"agree": 3, "disagree": 0}, "mean_difference": 2.6, "mean_absolute_difference_as_percent_of_the_mean_size": 7.7, "mean_absolute_difference_in_changes_between_members_as_percent_of_their_mean_size": 10.2}, "LDA against r²SCAN+rVV10": {"on_each_member's_sign": {"agree": 3, "disagree": 0}, "on_each_pair's_order": {"agree": 3, "disagree": 0}, "mean_difference": -0.51, "mean_absolute_difference_as_percent_of_the_mean_size": 5.0, "mean_absolute_difference_in_changes_between_members_as_percent_of_their_mean_size": 9.9}, "HSE06 against r²SCAN+rVV10": {"on_each_member's_sign": {"agree": 3, "disagree": 0}, "on_each_pair's_order": {"agree": 3, "disagree": 0}, "mean_difference": 38.4, "mean_absolute_difference_as_percent_of_the_mean_size": 111.0, "mean_absolute_difference_in_changes_between_members_as_percent_of_their_mean_size": 105.0}}}, {"quantity": "the energy with sixfold metals and the middle anion centred (AbCaB) over the polar form's, on that form's lattice, in meV per cell", "methods_and_checks": ["Plane-wave PAW DFT in VASP, for free-standing layers with static nuclei, each in its method's own structure. Any values in HSE06 or the RPA are instead single points on the r²SCAN+rVV10 structures. Each layer's type of structure is assumed, and it may never have been made in that form. The cell is hexagonal, with 5 atoms. In the polar form the planes are stacked as AbBcA from the bottom, so that the lower metal is fourfold and the upper one sixfold, and reversal swaps those. The polar shift is the middle anion's height over the metals' mean. A metal counts as sixfold if its second distance to that anion is under 1.38 times its first, unless both metals' are over 1.3 times and they have slid over 0.3 of the lattice constant from the stacking AbCaB. The barrier is the top of the path over the polar form, with that form's lattice held. Polarisations, energies and gaps weren't checked against measurements. r²SCAN+rVV10's polar displacements are 21% off those measured in bulk crystals."], "members": [{"member": "In₂SSe₂ (Se–In–S–In–Se from the bottom)", "note": "In LDA its energies are single points with 18×18 k-points, which is finer than in most cases.", "r²SCAN+rVV10": 167.1, "r²SCAN": 234.17, "PBEsol": 164.58, "LDA": 133.27, "HSE06": 289.21}, {"member": "In₂Se₂Te (Se–In–Te–In–Se from the bottom)", "note": "In r²SCAN+rVV10, r²SCAN, PBEsol and LDA another form lies lower. In r²SCAN+rVV10, r²SCAN, PBEsol and LDA its path has a deeper well, and so a climb that is greater than the barrier. In r²SCAN+rVV10, r²SCAN, PBEsol and LDA its energies are single points with 18×18 k-points, which is finer than in most cases. In PBEsol, PBEsol with spin–orbit coupling and LDA a gap is under 0.15 eV, or closed. So small a gap is rough, since the k-mesh and the smearing can move it by a few hundredths of an eV or more. Its HSE06 values are at 500 eV and 9×9 k-points, which is finer than in most cases. Its own record lists a doubt.", "r²SCAN+rVV10": 2.12, "r²SCAN": 61.12, "PBEsol": -44.87, "LDA": -67.9, "HSE06": 99.12}, {"member": "In₂Se₃", "note": "In r²SCAN+rVV10, PBEsol and LDA another form lies lower. In LDA its path has a deeper well, and so a climb that is greater than the barrier. In PBEsol and LDA its energies are single points with 18×18 k-points, which is finer than in most cases.", "r²SCAN+rVV10": 88.73, "r²SCAN": 152.19, "PBEsol": 70.8, "LDA": 43.89, "HSE06": 198.87}], "agreement": {"margin": 0.5, "all methods": {"on_each_member's_sign": {"agree": 2, "disagree": 1}, "on_each_pair's_order": {"agree": 3, "disagree": 0}}, "r²SCAN against r²SCAN+rVV10": {"on_each_member's_sign": {"agree": 3, "disagree": 0}, "on_each_pair's_order": {"agree": 3, "disagree": 0}, "mean_difference": 63.2, "mean_absolute_difference_as_percent_of_the_mean_size": 73.5, "mean_absolute_difference_in_changes_between_members_as_percent_of_their_mean_size": 4.9}, "PBEsol against r²SCAN+rVV10": {"on_each_member's_sign": {"agree": 2, "disagree": 1}, "on_each_pair's_order": {"agree": 3, "disagree": 0}, "mean_difference": -22.5, "mean_absolute_difference_as_percent_of_the_mean_size": 26.1, "mean_absolute_difference_in_changes_between_members_as_percent_of_their_mean_size": 27.0}, "LDA against r²SCAN+rVV10": {"on_each_member's_sign": {"agree": 2, "disagree": 1}, "on_each_pair's_order": {"agree": 3, "disagree": 0}, "mean_difference": -49.6, "mean_absolute_difference_as_percent_of_the_mean_size": 57.6, "mean_absolute_difference_in_changes_between_members_as_percent_of_their_mean_size": 21.9}, "HSE06 against r²SCAN+rVV10": {"on_each_member's_sign": {"agree": 3, "disagree": 0}, "on_each_pair's_order": {"agree": 3, "disagree": 0}, "mean_difference": 110.0, "mean_absolute_difference_as_percent_of_the_mean_size": 127.6, "mean_absolute_difference_in_changes_between_members_as_percent_of_their_mean_size": 15.2}}}, {"quantity": "the polar shift, in Å", "methods_and_checks": ["Plane-wave PAW DFT in VASP, for free-standing layers with static nuclei, each in its method's own structure. Any values in HSE06 or the RPA are instead single points on the r²SCAN+rVV10 structures. Each layer's type of structure is assumed, and it may never have been made in that form. The cell is hexagonal, with 5 atoms. In the polar form the planes are stacked as AbBcA from the bottom, so that the lower metal is fourfold and the upper one sixfold, and reversal swaps those. The polar shift is the middle anion's height over the metals' mean. A metal counts as sixfold if its second distance to that anion is under 1.38 times its first, unless both metals' are over 1.3 times and they have slid over 0.3 of the lattice constant from the stacking AbCaB. The barrier is the top of the path over the polar form, with that form's lattice held. Polarisations, energies and gaps weren't checked against measurements. r²SCAN+rVV10's polar displacements are 21% off those measured in bulk crystals."], "members": [{"member": "In₂SSe₂ (Se–In–S–In–Se from the bottom)", "note": "In LDA its energies are single points with 18×18 k-points, which is finer than in most cases.", "r²SCAN+rVV10": 0.399, "r²SCAN": 0.399, "PBEsol": 0.415, "LDA": 0.415}, {"member": "In₂Se₂Te (Se–In–Te–In–Se from the bottom)", "note": "In r²SCAN+rVV10, r²SCAN, PBEsol and LDA another form lies lower. In r²SCAN+rVV10, r²SCAN, PBEsol and LDA its path has a deeper well, and so a climb that is greater than the barrier. In r²SCAN+rVV10, r²SCAN, PBEsol and LDA its energies are single points with 18×18 k-points, which is finer than in most cases. In PBEsol, PBEsol with spin–orbit coupling and LDA a gap is under 0.15 eV, or closed. So small a gap is rough, since the k-mesh and the smearing can move it by a few hundredths of an eV or more. Its HSE06 values are at 500 eV and 9×9 k-points, which is finer than in most cases. Its own record lists a doubt.", "r²SCAN+rVV10": 0.417, "r²SCAN": 0.42, "PBEsol": 0.43, "LDA": 0.425}, {"member": "In₂Se₃", "note": "In r²SCAN+rVV10, PBEsol and LDA another form lies lower. In LDA its path has a deeper well, and so a climb that is greater than the barrier. In PBEsol and LDA its energies are single points with 18×18 k-points, which is finer than in most cases.", "r²SCAN+rVV10": 0.412, "r²SCAN": 0.413, "PBEsol": 0.429, "LDA": 0.426}], "agreement": {"margin": 0.01, "all methods": {"on_each_member's_sign": {"agree": 3, "disagree": 0}, "on_each_pair's_order": {"agree": 1, "disagree": 0, "too_close_to_tell": 2}}, "r²SCAN against r²SCAN+rVV10": {"on_each_member's_sign": {"agree": 3, "disagree": 0}, "on_each_pair's_order": {"agree": 2, "disagree": 0, "too_close_to_tell": 1}, "mean_difference": 0.00133, "mean_absolute_difference_as_percent_of_the_mean_size": 0.3, "mean_absolute_difference_in_changes_between_members_as_percent_of_their_mean_size": 16.7}, "PBEsol against r²SCAN+rVV10": {"on_each_member's_sign": {"agree": 3, "disagree": 0}, "on_each_pair's_order": {"agree": 2, "disagree": 0, "too_close_to_tell": 1}, "mean_difference": 0.0153, "mean_absolute_difference_as_percent_of_the_mean_size": 3.7, "mean_absolute_difference_in_changes_between_members_as_percent_of_their_mean_size": 22.2}, "LDA against r²SCAN+rVV10": {"on_each_member's_sign": {"agree": 3, "disagree": 0}, "on_each_pair's_order": {"agree": 1, "disagree": 0, "too_close_to_tell": 2}, "mean_difference": 0.0127, "mean_absolute_difference_as_percent_of_the_mean_size": 3.1, "mean_absolute_difference_in_changes_between_members_as_percent_of_their_mean_size": 44.4}}}, {"quantity": "the gap, in eV", "methods_and_checks": ["Plane-wave PAW DFT in VASP, for free-standing layers with static nuclei, each in its method's own structure. Any values in HSE06 or the RPA are instead single points on the r²SCAN+rVV10 structures. Each layer's type of structure is assumed, and it may never have been made in that form. The cell is hexagonal, with 5 atoms. In the polar form the planes are stacked as AbBcA from the bottom, so that the lower metal is fourfold and the upper one sixfold, and reversal swaps those. The polar shift is the middle anion's height over the metals' mean. A metal counts as sixfold if its second distance to that anion is under 1.38 times its first, unless both metals' are over 1.3 times and they have slid over 0.3 of the lattice constant from the stacking AbCaB. The barrier is the top of the path over the polar form, with that form's lattice held. Polarisations, energies and gaps weren't checked against measurements. r²SCAN+rVV10's polar displacements are 21% off those measured in bulk crystals."], "members": [{"member": "In₂SSe₂ (Se–In–S–In–Se from the bottom)", "note": "In LDA its energies are single points with 18×18 k-points, which is finer than in most cases.", "r²SCAN+rVV10": 1.282, "r²SCAN": 1.304, "PBEsol": 0.878, "PBEsol with spin–orbit coupling": 0.75, "LDA": 0.821, "HSE06": 1.643}, {"member": "In₂Se₂Te (Se–In–Te–In–Se from the bottom)", "note": "In r²SCAN+rVV10, r²SCAN, PBEsol and LDA another form lies lower. In r²SCAN+rVV10, r²SCAN, PBEsol and LDA its path has a deeper well, and so a climb that is greater than the barrier. In r²SCAN+rVV10, r²SCAN, PBEsol and LDA its energies are single points with 18×18 k-points, which is finer than in most cases. In PBEsol, PBEsol with spin–orbit coupling and LDA a gap is under 0.15 eV, or closed. So small a gap is rough, since the k-mesh and the smearing can move it by a few hundredths of an eV or more. Its HSE06 values are at 500 eV and 9×9 k-points, which is finer than in most cases. Its own record lists a doubt.", "r²SCAN+rVV10": 0.297, "r²SCAN": 0.293, "PBEsol": 0.0, "PBEsol with spin–orbit coupling": 0.065, "LDA": -0.001, "HSE06": 0.597}, {"member": "In₂Se₃", "note": "In r²SCAN+rVV10, PBEsol and LDA another form lies lower. In LDA its path has a deeper well, and so a climb that is greater than the barrier. In PBEsol and LDA its energies are single points with 18×18 k-points, which is finer than in most cases.", "r²SCAN+rVV10": 1.203, "r²SCAN": 1.196, "PBEsol": 0.796, "PBEsol with spin–orbit coupling": 0.768, "LDA": 0.752, "HSE06": 1.56}], "agreement": {"margin": 0.02, "all methods": {"on_each_member's_sign": {"agree": 2, "disagree": 0, "too_close_to_tell": 1}, "on_each_pair's_order": {"agree": 2, "disagree": 0, "too_close_to_tell": 1}}, "r²SCAN against r²SCAN+rVV10": {"on_each_member's_sign": {"agree": 3, "disagree": 0}, "on_each_pair's_order": {"agree": 3, "disagree": 0}, "mean_difference": 0.00367, "mean_absolute_difference_as_percent_of_the_mean_size": 1.2, "mean_absolute_difference_in_changes_between_members_as_percent_of_their_mean_size": 2.9}, "PBEsol against r²SCAN+rVV10": {"on_each_member's_sign": {"agree": 2, "disagree": 0, "too_close_to_tell": 1}, "on_each_pair's_order": {"agree": 3, "disagree": 0}, "mean_difference": -0.369, "mean_absolute_difference_as_percent_of_the_mean_size": 39.8, "mean_absolute_difference_in_changes_between_members_as_percent_of_their_mean_size": 11.2}, "PBEsol with spin–orbit coupling against r²SCAN+rVV10": {"on_each_member's_sign": {"agree": 3, "disagree": 0}, "on_each_pair's_order": {"agree": 2, "disagree": 0, "too_close_to_tell": 1}, "mean_difference": -0.4, "mean_absolute_difference_as_percent_of_the_mean_size": 43.1, "mean_absolute_difference_in_changes_between_members_as_percent_of_their_mean_size": 30.5}, "LDA against r²SCAN+rVV10": {"on_each_member's_sign": {"agree": 2, "disagree": 0, "too_close_to_tell": 1}, "on_each_pair's_order": {"agree": 3, "disagree": 0}, "mean_difference": -0.403, "mean_absolute_difference_as_percent_of_the_mean_size": 43.5, "mean_absolute_difference_in_changes_between_members_as_percent_of_their_mean_size": 16.5}, "HSE06 against r²SCAN+rVV10": {"on_each_member's_sign": {"agree": 3, "disagree": 0}, "on_each_pair's_order": {"agree": 3, "disagree": 0}, "mean_difference": 0.339, "mean_absolute_difference_as_percent_of_the_mean_size": 36.6, "mean_absolute_difference_in_changes_between_members_as_percent_of_their_mean_size": 6.2}}}]}